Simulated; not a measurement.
{"material": "amorphous Ni₅₀Ti₂₈N₂₂", "nominal_atomic_percent": {"N": 22.0, "Ni": 50.0, "Ti": 28.0}, "how_its_cells_were_made": "The learned potential PET-MAD-S 1.6 cooled 6 melts of about 100 atoms (starting temperature 2500 to 2800 K) at 55 to 61 K/ps, with its pressure corrected to DFT's, to 45% of their starting temperature, and then to 300 K in a few ps. VASP, in r²SCAN at one k-point, without spin, then relaxed each glass's atoms and volume at 0 K. Springs keep nitrogen atoms from pairing while a cell is hot, so a real melt might lose that nitrogen as gas. So fast a quench leaves more disorder than a real glass has, and the composition may really crystallise or unmix.", "caution": "Some of these results are doubtful; see the notes after them.", "cell": "Number 3 of 6. One cell's values scatter about the glass's.", "atoms_in_the_cell": {"N": 22, "Ni": 50, "Ti": 28}, "structure": {"method": "A learned potential's quench, relaxed in r²SCAN by VASP.", "cubic_cell_side_angstrom": 10.406, "positions_angstrom": {"N": [[8.88, 8.36, 8.28], [9.38, 9.9, 5.94], [2.88, 0.66, 7.56], [0.56, 2.08, 5.57], [8.71, 8.55, 2.31], [8.51, 3.0, 6.0], [9.0, 1.89, 1.9], [1.34, 7.46, 1.77], [9.5, 4.83, 7.79], [9.59, 6.91, 0.1], [9.47, 3.51, 10.32], [1.17, 1.5, 0.62], [2.18, 9.01, 10.06], [6.73, 7.89, 10.27], [1.01, 9.91, 3.14], [7.14, 0.28, 7.61], [10.3, 7.58, 4.34], [1.1, 8.74, 7.35], [10.01, 9.79, 10.22], [10.26, 3.96, 3.42], [4.83, 9.07, 8.21], [0.09, 1.29, 8.24]], "Ni": [[6.48, 5.97, 8.28], [3.24, 5.06, 6.97], [0.71, 5.28, 6.87], [7.16, 1.12, 3.87], [4.96, 1.01, 10.37], [4.35, 7.27, 8.26], [5.08, 0.65, 2.28], [5.42, 2.85, 1.42], [7.24, 0.45, 9.52], [6.16, 7.89, 4.39], [5.51, 3.96, 7.75], [3.73, 8.13, 4.68], [2.02, 6.28, 8.7], [4.85, 3.93, 5.44], [4.18, 4.01, 3.19], [7.18, 7.27, 6.37], [5.37, 6.88, 0.55], [6.42, 3.25, 3.7], [3.97, 3.04, 9.77], [7.35, 1.05, 1.4], [3.71, 2.5, 7.18], [2.03, 3.84, 8.46], [7.23, 7.07, 2.45], [8.56, 4.85, 3.06], [3.37, 0.23, 5.75], [5.18, 10.05, 4.33], [4.06, 4.98, 1.14], [1.88, 3.66, 3.23], [5.46, 1.64, 5.52], [3.54, 9.81, 0.71], [2.03, 4.43, 0.29], [3.67, 1.87, 3.98], [2.23, 7.31, 6.53], [8.53, 6.86, 4.51], [2.98, 10.17, 3.11], [6.29, 5.0, 2.05], [6.56, 5.51, 4.39], [7.82, 6.17, 0.15], [5.99, 9.41, 0.64], [2.0, 5.77, 2.36], [8.11, 4.03, 8.94], [4.68, 8.58, 2.43], [1.22, 1.08, 4.15], [5.12, 8.8, 6.38], [6.36, 2.54, 9.48], [3.99, 5.29, 9.25], [7.14, 9.45, 2.86], [8.84, 6.54, 8.09], [6.01, 4.65, 10.15], [2.79, 5.68, 4.72]], "Ti": [[1.13, 9.95, 1.11], [10.15, 2.95, 7.14], [1.71, 8.03, 3.59], [9.64, 9.43, 3.87], [5.01, 0.57, 8.01], [2.79, 7.24, 0.45], [2.22, 3.22, 5.51], [8.45, 8.74, 0.39], [10.33, 5.17, 9.67], [0.34, 8.17, 9.26], [1.94, 1.65, 9.08], [9.06, 10.25, 8.01], [8.13, 4.94, 6.32], [9.3, 2.42, 4.24], [2.97, 2.03, 1.5], [7.86, 3.44, 1.09], [9.84, 6.9, 2.06], [4.51, 6.4, 3.07], [0.15, 3.07, 1.59], [7.06, 2.28, 7.03], [2.84, 9.16, 8.24], [9.94, 8.0, 6.4], [9.61, 1.38, 10.23], [6.75, 8.52, 8.44], [0.96, 0.3, 6.57], [0.34, 5.54, 4.51], [5.02, 6.27, 6.13], [7.33, 9.93, 5.68]]}}, "density": {"method": "The volume that VASP's r²SCAN gave after the learned potential's quench.", "known_error": "Against 31 measured amorphous metals it was 3% high on average, and its root-mean-square error in a change was 9%.", "g_per_cm3": 6.75}, "resistivity": {"method": "Calculated by the Kubo–Greenwood formula, in r²SCAN without spin, by our plane-wave PAW DFT code, at 500 eV on a shifted 3×3×3 mesh. The formula's delta function is broadened to a half-width of 0.1 eV at 1/e of its height. The conductivity is averaged over the axes. The structure is VASP's relaxed one, with no thermal motion, so the temperature enters only by the Fermi function. Spin–orbit coupling, localisation beyond the cell, and a real sample's impurities, voids and surfaces are left out.", "known_error": "It narrowly missed our bar on 93 measured amorphous metals with under 40% of Mn, Fe and Co. It was about 10% low on average, and the root-mean-square error of the logarithm was 26% (32% among films), against 53% for one constant. By a split made afterwards, the 71 that are based on transition metals give 21% against 28%, with 83% of clearly different pairs in the right order, where our bar is 85%. All ten that measure over 300 µΩ cm came out at 0.4 to 0.7 of that. Only one of the 93 held nitrogen, and none was a boride or phosphide of an early transition metal.", "cautions": ["Some of these results are doubtful; see the notes after them."], "at_300_k_microohm_cm": 217.0, "at_other_broadenings_microohm_cm": {"0.05 eV": 223.0, "0.2 eV": 210.0, "0.4 eV": 197.0}, "notes_on_the_results": {"cautions": ["In this cell, the program found no broadening at which the conductivity is level at 300 K.", "The ten checked alloys that were calculated at over 200 µΩ cm came out at 0.5 to 1.4 of their measured values, and mostly too low."]}}, "density_of_states": {"method": "Our sums over the same levels, in r²SCAN without spin, by our plane-wave PAW DFT code, each broadened by exp(−x²/s²) with s = 0.15 eV, and counting both spins.", "known_error": "It wasn't checked against measurements. A measured Sommerfeld coefficient is larger than the bare one, by the electrons' coupling to vibrations and spins.", "at_the_fermi_level_per_ev_and_atom": 0.68}, "notes_on_the_results": {"caution": ["Some or all of this alloy's cells have partly unmixed, into domains about as wide as a cell. So the values can depend on the cell's size, and needn't be a uniform glass's."]}, "run_times": ["r²SCAN ground state and Kubo–Greenwood sums in our DFT code (100 atoms): 185 s on 16 vCPUs (AMD EPYC)."]}